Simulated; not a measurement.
{"formula": "Cd3ZnTe4", "space_group": "I-42m", "property": "point defect", "of": {"defect": "In on Cd's site", "site": ["Cd", "4d", 0, 0.5, 0.25]}, "method": {"name": "HSE06 supercell at one k-point, with the atoms held where r²SCAN+rVV10 left them after a search in PBEsol, and corrected for its size", "program": "VASP 6.6.1, with our DFT code for the band gap and the permittivities, and pydefect 0.10.1 for the correction", "known_error": "Twenty donors' levels were 0.13 eV from measured ones on average, but the eight deeper than 0.1 eV were 0.3 off and the worst 1.2."}, "notes": ["Only the nearest neighbours are listed, so longer bonds may be left out.", "A shallow level's depth isn't the hybrid's own, since the model takes its mass and permittivity from the study in r²SCAN.", "The remaining notes are on the crystal's structure and ground state.", "The gap in r²SCAN+rVV10 is typically 20 to 30% too narrow, by our tests.", "With spin–orbit coupling a gap in r²SCAN+rVV10 is usually too narrow, so it needn't be nearer the real one than the gap without."], "caution": "Some of these results are doubtful; see the notes after them.", "values": {"host_band_gap_eV": 1.71, "stable_charges": [1, 0], "transition_levels": [{"charges": "+1/0", "above_valence_band_eV": 1.7, "below_conduction_band_eV": 0.01, "kind": "shallow donor"}]}, "structure": {"cell": {"a": 6.409, "c": 12.79}, "sites": [["Cd", "2a", 0, 0, 0], ["Cd", "4d", 0, 0.5, 0.25], ["Zn", "2b", 0, 0, 0.5], ["Te", "8i", 0.2377, 0.2377, 0.3803]], "relaxed_in": "r²SCAN+rVV10", "starting_structure": "a calculated one from the Alexandria database"}, "ground_state": {"method": "r²SCAN+rVV10", "program": "our DFT code", "energy_above_hull_meV_per_atom": 4, "magnetic_order": "none"}, "notes_on_the_results": {"notes": ["Charges from +1 to −1 were calculated, in a supercell of 48 atoms whose images lie 12.0 Å apart. There, at one mean-value k-point, away from Γ, VASP relaxed ten defect structures with PBEsol, and then, with r²SCAN+rVV10, the best at each charge that the defect held. A relaxation stops, often at its first step in the second functional, once it is predicted to gain under 4 meV more in the first or 8 meV in the second, and that gain is counted. One that runs out of steps may have up to 50 meV left. The size correction (after Kumagai and Oba) uses a static permittivity of 10.4 to 10.5 by axis. Of two sites it is on the one that is lowest at a charge of +1, by 0.04 eV in PBEsol. Its other charges were started only there, and on another site its levels may differ.", "VASP then ran HSE06 on three of the defect's structures and on the perfect cell, with the atoms held. Those are the states that were stable in r²SCAN or might become so, and the hybrid hasn't tested any other charge. The valence-band top is the perfect cell's highest level, moved by r²SCAN's step from its k-point to the true top, and the gap of 1.7 eV is HSE06's by our DFT code. These values leave out spin–orbit coupling, which narrows the ground state's gap by 0.27 eV.", "As the Fermi level rises through the gap, the defect's charge goes from +1 to 0. (+1/0) is shallow: no deeper state of its electron was found, and a hydrogen-like model with a calculated band mass of 0.11 free-electron masses binds it by roughly 0.014 eV. No negative state was found to be stable in the gap (though the crossing (+1/−1) lies only 0.18 eV inside the conduction band).", "Counting from the valence-band top, the study from r²SCAN+rVV10's energies, in the same gap, has (+1/0) shallow, about 0.014 eV from the conduction-band bottom by a hydrogen-like model.", "At a charge of +1, it has 4 Te at 2.80 Å, where Cd had 4 Te at 2.81 Å."]}, "run_times": {"this_property": ["Our DFT code, r²SCAN single point, 2 runs (8 atoms): 5 s (32 k-points) and 12 s (147 k-points) on 4 vCPUs (Intel Xeon).", "Our DFT code, r²SCAN single point with band energies, 3 runs (8 atoms): from 6 s (32 k-points, bands at 3 k-points) to 19 s (32 k-points, bands at 39 k-points) on 4 vCPUs, summing to 40 s.", "Our DFT code, HSE06 single point (8 atoms, 75 k-points): 46 s on 16 vCPUs (Intel Xeon).", "Our DFT code, r²SCAN DFPT Γ-point phonons, permittivity and Born charges with their ground state (8 atoms, 5×5×5 k-mesh, 7×7×7 k-mesh for the density and further k-points of its own for the field's response): 4.1 min on 4 vCPUs (Intel Xeon 6975P-C).", "pydefect, finite-size charge corrections, 17 runs: 2 to 4 s each on 4 vCPUs, summing to 47 s.", "Its runs, timed or not, include those on the perfect crystal, and the semilocal search for the defect's structures."]}}